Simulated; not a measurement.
{"formula": "Ag6Mo10O33", "space_group": "P-1", "property": "the electronic and static permittivities, Born charges and optical vibrations at Γ", "method": {"name": "the dielectric response, starting from the crystal as relaxed in r²SCAN+D3", "program": "our DFT code", "run_in": "r²SCAN+D3", "as_run": ["Our DFT code calculated the response to a field and the vibrations at Γ by perturbation theory in r²SCAN+D3, for the relaxed crystal."], "by_quantity": ["birefringence: r²SCAN+D3, of the electrons alone, at long wavelengths; in size", "refractive index: r²SCAN+D3, of the electrons alone, at long wavelengths"], "in_general": "Perturbation theory gives the electronic permittivity and, except in most magnets, the Born charges. Where it can't take the ground state's functional, another stands in. Harmonic vibrations give the ions' part. Against measurements, r²SCAN's electronic permittivity was typically 5% off (HSE06's 2%), at worst 31% high or 66% low, and the top frequency 3%. Across 120 crystals, r²SCAN's static permittivity was typically 4% off below 20, and 21% above. Our DFT code gives the electrons' response and force constants. A repeat uses VASP. Our own scripts take slopes where runs give only forces or Berry phases, impose symmetry and sum rules, find the modes, and apply Gonze and Lee's formulas."}, "notes": ["Our DFT code calculated the response to a field and the vibrations at Γ by perturbation theory in r²SCAN+D3, for the relaxed crystal."], "values": {"electronic_permittivity": 5.1, "static_permittivity": 17.1, "refractive_index": 2.258, "birefringence": 0.174, "lowest_optical_vibration_at_Γ_in_cm⁻¹": 31, "highest_vibration_at_Γ_without_the_longitudinal_shift_in_cm⁻¹": 978, "highest_vibration_at_Γ_with_the_longitudinal_shift_in_cm⁻¹": 980}, "structure": {"cell": {"a": 7.506, "b": 8.119, "c": 11.222, "alpha": 83.21, "beta": 77.37, "gamma": 74.42}, "sites": [["Ag", "2i", 0.1633, 0.4785, 0.2081], ["Ag", "2i", 0.3473, 0.0154, 0.2479], ["Ag", "2i", 0.4894, 0.4487, 0.7617], ["Mo", "2i", 0.0692, 0.7626, 0.5093], ["Mo", "2i", 0.1477, 0.2061, 0.9698], ["Mo", "2i", 0.1808, 0.0004, 0.6847], ["Mo", "2i", 0.2933, 0.7967, 0.9843], ["Mo", "2i", 0.4337, 0.2294, 0.4908], ["O", "1a", 0, 0, 0], ["O", "2i", 0.0313, 0.0116, 0.3758], ["O", "2i", 0.0394, 0.6166, 0.6296], ["O", "2i", 0.0963, 0.1742, 0.774], ["O", "2i", 0.1096, 0.6657, 0.0223], ["O", "2i", 0.1757, 0.2124, 0.1186], ["O", "2i", 0.1805, 0.6487, 0.3834], ["O", "2i", 0.1849, 0.1769, 0.5181], ["O", "2i", 0.2166, 0.8262, 0.7891], ["O", "2i", 0.253, 0.3586, 0.8882], ["O", "2i", 0.2943, 0.8238, 0.5319], ["O", "2i", 0.3279, 0.8006, 0.132], ["O", "2i", 0.3492, 0.0083, 0.9204], ["O", "2i", 0.3899, 0.3879, 0.5876], ["O", "2i", 0.4034, 0.3289, 0.3492], ["O", "2i", 0.4425, 0.0169, 0.6218], ["O", "2i", 0.4895, 0.6506, 0.9165]], "relaxed_in": "r²SCAN+D3", "starting_structure": "a calculated one from the Materials Project"}, "notes_on_the_results": {"notes": ["Electronic permittivity ε∞, with the ions held: principal values of 4.62, 5.28 and 5.40, with a mean of 5.10. Well below the gap and above the vibrations, the mean gives a refractive index of 2.258, and the birefringence is 0.174.", "Born charges in e, as means over directions, with their range over an element's sites: Ag +1.28 to +1.52, Mo +4.90 to +5.64, O −2.81 to −1.25.", "Static permittivity, with the ions free and the cell held: principal values of 11.0, 14.9 and 25.4, with a mean of 17.1. Of the 12.0 that the ions add to the mean, 1.46 comes from the vibration at 37 cm⁻¹ (kinetic energy 64% Ag, 22% Mo and 14% O). The lowest vibration that adds 0.1 or more is at 32 cm⁻¹ (77% Ag and 14% Mo), and adds 0.35. The polar vibrations' mean frequency, weighted by what each adds and taken over inverse squares, is 69 cm⁻¹.", "Optical vibrations at Γ, without the longitudinal shift, run from 31 to 978 cm⁻¹, and number 144. The lowest one's kinetic energy is 78% Ag and 13% Mo, and the highest one's 89% O and 11% Mo. With the field that a long polar wave brings, the highest frequency in any direction is 980 cm⁻¹, and that vibration's kinetic energy is 84% O and 16% Mo."]}, "run_times": {"this_calculation": ["Our DFT code, r²SCAN+D3 DFPT Γ-point phonons, permittivity and Born charges with their ground state (49 atoms, 32 k-points, further k-points of its own for the field's response): 5.4 min on 16 vCPUs (AMD EPYC).", "Our DFT code, r²SCAN+D3 DFPT Γ-point phonons with their ground state (49 atoms, 108 k-points): 66 min on 16 vCPUs (Intel Xeon).", "Together these used 19 vCPU-hours."]}}